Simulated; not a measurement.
{"layers_of": "CH", "formula": "CH", "series": "Only the coverage changes.", "face": "Mo₃Si(110)", "about": "Part of a network of reactions for the thermal atomic layer deposition of Mo3Si on itself. The slab was cut from the crystal at rev-vdW-DF2's lattice (a = 4.891 Å), and is 6.7 Å thick, with its lowest 44% of atoms held and Si outermost. In rev-vdW-DF2 it had the lowest surface energy of 15 endings of 5 low-index faces that aren't polar, each in its smallest cell, at chemical potentials midway between those of the film's equilibria with its two neighbouring solids. In rev-vdW-DF2's tests of this slab with Cl, CO and an adatom, a finer k-mesh than the energies' moved an energy of adsorption by up to 0.008 eV (0.5%), a wider cell (where the site was the same) by 0.005 eV (0.3%), and more held layers by 0.05 eV (3.1%), where the percentages are of those energies' mean size.", "method": "Plane-wave PAW DFT in our DFT code. rev-vdW-DF2 made the structures and vibrations, from starts that learned potentials proposed, and r²SCAN+rVV10, optB88-vdW and RPBE are single points on those structures. optB88-vdW is close kin to rev-vdW-DF2, so their agreement shows little. RPBE has no dispersion, so it binds large fragments too weakly, to the slab and to each other. A star marks what is adsorbed. Energies are electronic, with no zero-point energy unless they say so. PET-MAD ran with D3 dispersion. The slab is Mo48Si24, with its lowest 32 atoms held, in a cell of 1.35 nm² by 22.5 Å, with a dipole correction. Its k-mesh is 2×2 shifted for structures and 3×3 shifted for energies, which are extrapolated from a Gaussian smearing of 0.2 eV. Each energy had a search for lower electronic states. rev-vdW-DF2's also tested for a magnet, and the other methods have spin only where it found one. Each layer is the lowest that was found with every copy whole and touching the slab, and with no atom of the slab over about 1.8 Å from its site. It has to repeat with the cell, so an order that doesn't fit is missed. Copies may not come within bonding distance, of about 1.25 single bonds, except by metal, Si or B atoms, or as bare P. Nothing here tests a layer against breaking up, or against a compound of the film.", "known_errors": ["Against 9 binding energies of H, O and small molecules on Ru, Rh and Ir, derived from measurements, the mean absolute error was 0.33 eV (29% of the mean size) in rev-vdW-DF2, 0.49 (43%) in r²SCAN+rVV10, 0.33 (29%) in optB88-vdW and 0.29 (25%) in RPBE. In rev-vdW-DF2, all of them were too strong. RPBE's error is mostly that of NH₃ and two alkanes, which it binds too weakly or not at all. In rev-vdW-DF2, 7 differences between them of over 0.2 eV (0.61 on average) were 25% off, and 100% had the right sign. So rev-vdW-DF2 missed our pass mark (0.2 eV and 25%, with differences under 50% off and 85% right in sign). Trends between faces are barely tested. No measured case had a halogen, a precursor or a large ligand, or was on Mo or a compound.", "Against the 7 densest layers seen in vacuum on Ru and Rh, the mean absolute error was 0.10 of a layer (17% of the mean size) in rev-vdW-DF2, 0.14 (23%) in r²SCAN+rVV10, 0.10 (17%) in optB88-vdW and 0.08 (14%) in RPBE. Ours end where one more molecule binds by under 30 kT, partly at assumed temperatures, and Cl's and Br's were 56% and 31% too dense in rev-vdW-DF2, though slow sticking may limit the measured ones. Against 2 measured falls of binding with coverage on Ru, the mean absolute error was 0.18 eV (41% of the mean size) in rev-vdW-DF2, 0.15 (34%) in r²SCAN+rVV10, 0.18 (40%) in optB88-vdW and 0.07 (16%) in RPBE. So rev-vdW-DF2 met our pass mark (20% in the layers, and 0.2 eV and 50% in the falls). No measured case was of a large ligand, or on Mo or a compound.", "For 42 random fragments and faces, a search twice as long from another seed differed by 0.010 eV a copy on average over 216 counts (4% of their mean change with coverage), and 0.24 at worst, where no atom of the slab had moved by over 0.8 Å. Where one had, it was 0.037 eV a copy on average over 69 counts (11% of their mean change with coverage), and 0.23 at worst.", "In 54 random cases with no spin in the narrower cells, VASP's r²SCAN+rVV10 gave the changes in a copy's mean energy with coverage within 0.011 eV of this program's on average (2.4% of their mean size), and 0.05 eV at worst."], "search": "At each count the learned potential PET-MAD began 64 to 96 relaxations, of ordered and random arrangements and of changes to the lowest. Another learned potential also ranked the lowest, with short anneals. DFT relaxed up to 4 of each count, and a lower one may exist.", "reaction": "CH4(g) → CH* + 1.5 H2(g)", "how_to_read": "A further copy's energy is the mean for those added since the row before. Structures have z from the clean slab's highest atom. Distances between copies leave out H. Only the last listed copy vibrates, with everything else still, and it needn't be a typical one.", "clean_face_in_rev-vdW-DF2": {"sides_Å": [[11.98, 0.0], [-3.99, 11.3]], "repeats_of_its_smallest_cell": 4, "work_function_eV": 4.7, "highest_atoms_Å": "Mo 9.42 0.62 -2.37; Mo 5.43 3.44 -2.37; Mo -2.56 9.09 -2.37; Mo 1.44 6.27 -2.37; Mo 6.55 0.79 -2.37; Mo 2.56 3.61 -2.37; Mo 6.55 9.26 -2.37; Mo -1.44 6.44 -2.37; Mo 3.99 7.77 -1.53; Mo 0.00 10.59 -1.53; Mo 7.99 4.94 -1.53; Mo 0.00 2.12 -1.53; Mo 2.00 9.18 -1.52; Mo 2.00 0.71 -1.53; Mo 5.99 6.35 -1.53; Mo 9.98 3.53 -1.53; Mo 4.45 10.52 -0.58; Mo 4.45 2.05 -0.58; Mo 8.44 7.70 -0.58; Mo 0.45 4.88 -0.58; Mo 7.53 2.18 -0.58; Mo 3.54 5.01 -0.58; Mo 7.53 10.66 -0.58; Mo -0.45 7.83 -0.58; Si 6.04 0.06 0.00; Si 2.04 2.89 0.00; Si 6.04 8.54 0.00; Si -1.95 5.71 0.00; Si 1.95 7.00 0.00; Si -2.04 9.82 0.00; Si 5.94 4.17 0.00; Si 9.94 1.35 0.00"}, "layers": [{"copies": 1, "per_nm²": 0.7, "each_further_copy_eV": {"rev-vdW-DF2": 1.29, "r²SCAN+rVV10": 1.47, "optB88-vdW": 1.31, "RPBE": 1.67, "range": "0.38 eV, 26% of their mean size (0.18 eV without RPBE)", "signs": "agree"}, "in_rev-vdW-DF2": {"copies_by_their_bonds": {"C to 2 Mo and 1 Si": 1}, "bonds_to_the_slab_Å": {"C–Mo": "2.11 to 2.20", "C–Si": "1.91"}, "mean_bader_charge_e": -1.19, "work_function_eV": 4.66, "largest_move_of_a_slab_atom_Å": 0.11, "the_last_copy's_wavenumbers_cm-1": "272 324 585 636 743 3045", "structure_Å": "C 6.03 11.01 0.90; H 5.99 10.84 1.99"}}, {"copies": 4, "per_nm²": 3.0, "each_further_copy_eV": {"rev-vdW-DF2": 1.27, "r²SCAN+rVV10": 1.45, "optB88-vdW": 1.29, "RPBE": 1.65, "range": "0.38 eV, 27% of their mean size (0.18 eV without RPBE)", "signs": "agree"}, "mean_of_all_copies_eV": {"rev-vdW-DF2": 1.27, "r²SCAN+rVV10": 1.46, "optB88-vdW": 1.3, "RPBE": 1.65}, "in_rev-vdW-DF2": {"copies_by_their_bonds": {"C to 2 Mo and 1 Si": 4}, "bonds_to_the_slab_Å": {"C–Mo": "2.10 to 2.21", "C–Si": "1.90"}, "to_the_nearest_other_copy_Å": "4.89", "mean_bader_charge_e": -1.2, "work_function_eV": 4.53, "largest_move_of_a_slab_atom_Å": 0.16, "the_last_copy's_wavenumbers_cm-1": "274 335 586 631 733 3048", "structure_Å": "C 2.02 5.43 0.92; H 1.97 5.28 2.00; C -1.97 8.25 0.92; H -2.02 8.10 2.00; C 6.01 11.08 0.92; H 5.96 10.93 2.00; C 6.01 2.60 0.92; H 5.96 2.45 2.00"}}, {"copies": 8, "per_nm²": 5.9, "each_further_copy_eV": {"rev-vdW-DF2": 1.41, "r²SCAN+rVV10": 1.53, "optB88-vdW": 1.44, "RPBE": 1.84, "range": "0.43 eV, 28% of their mean size (0.12 eV without RPBE)", "signs": "agree"}, "mean_of_all_copies_eV": {"rev-vdW-DF2": 1.34, "r²SCAN+rVV10": 1.49, "optB88-vdW": 1.37, "RPBE": 1.75}, "in_rev-vdW-DF2": {"copies_by_their_bonds": {"C to 2 Mo and 1 Si": 6, "C to 2 Mo and 2 Si": 2}, "bonds_to_the_slab_Å": {"C–Mo": "2.09 to 2.33", "C–Si": "1.81 to 2.06"}, "to_the_nearest_other_copy_Å": "2.91 to 3.55", "mean_bader_charge_e": -1.29, "work_function_eV": 4.33, "largest_move_of_a_slab_atom_Å": 0.28, "the_last_copy_is_bonded": "C to 2 Mo and 1 Si", "the_last_copy's_wavenumbers_cm-1": "298 453 638 673 789 3042", "structure_Å": "C -2.02 7.29 0.94; H -2.11 7.46 2.02; C 11.51 1.13 0.57; H 12.04 1.40 1.49; C 4.49 0.32 0.58; H 3.95 0.03 1.49; C 7.58 8.98 0.94; H 7.77 8.95 2.02; C 8.00 0.69 0.92; H 8.00 0.70 2.02; C 4.58 3.76 0.96; H 4.33 3.75 2.03; C 1.86 4.85 0.90; H 1.90 4.82 2.00; C 1.26 8.36 0.54; H 1.34 8.98 1.44"}}, {"copies": 12, "per_nm²": 8.9, "each_further_copy_eV": {"rev-vdW-DF2": 1.58, "r²SCAN+rVV10": 1.74, "optB88-vdW": 1.63, "RPBE": 2.09, "range": "0.51 eV, 29% of their mean size (0.16 eV without RPBE)", "signs": "agree"}, "mean_of_all_copies_eV": {"rev-vdW-DF2": 1.42, "r²SCAN+rVV10": 1.58, "optB88-vdW": 1.45, "RPBE": 1.86}, "in_rev-vdW-DF2": {"copies_by_their_bonds": {"C to 2 Mo and 1 Si": 10, "C to 3 Mo and 1 Si": 1, "C to 2 Mo and 2 Si": 1}, "bonds_to_the_slab_Å": {"C–Mo": "2.07 to 2.30", "C–Si": "1.80 to 2.04"}, "to_the_nearest_other_copy_Å": "2.66 to 3.22", "mean_bader_charge_e": -1.27, "work_function_eV": 4.17, "largest_move_of_a_slab_atom_Å": 0.31, "the_last_copy_is_bonded": "C to 2 Mo and 1 Si", "the_last_copy's_wavenumbers_cm-1": "338 386 611 738 797 3026", "structure_Å": "C 4.23 8.72 0.44; H 3.71 8.56 1.40; C 0.73 1.17 0.15; H 0.53 0.86 1.19; C -1.90 7.79 0.90; H -1.95 7.83 1.99; C 4.28 0.35 0.55; H 3.75 0.14 1.48; C 7.66 4.03 0.47; H 8.21 4.24 1.40; C 6.08 11.22 0.98; H 5.98 10.97 2.04; C 7.56 0.80 0.96; H 7.80 0.85 2.02; C 7.52 8.84 0.97; H 7.79 8.82 2.02; C 1.20 8.55 0.51; H 1.13 9.11 1.45; C 2.07 5.30 0.93; H 2.20 5.11 2.01; C -1.14 4.39 0.63; H -1.19 3.82 1.57; C 4.30 3.67 0.93; H 4.08 3.75 2.00"}}, {"copies": 16, "per_nm²": 11.8, "each_further_copy_eV": {"rev-vdW-DF2": 1.75, "r²SCAN+rVV10": 1.91, "optB88-vdW": 1.77, "RPBE": 2.29, "range": "0.54 eV, 28% of their mean size (0.16 eV without RPBE)", "signs": "agree"}, "mean_of_all_copies_eV": {"rev-vdW-DF2": 1.5, "r²SCAN+rVV10": 1.66, "optB88-vdW": 1.53, "RPBE": 1.97}, "in_rev-vdW-DF2": {"copies_by_their_bonds": {"C to 2 Mo and 1 Si": 16}, "bonds_to_the_slab_Å": {"C–Mo": "2.12 to 2.21", "C–Si": "1.80 to 1.83"}, "to_the_nearest_other_copy_Å": "2.65 to 3.04", "mean_bader_charge_e": -1.26, "work_function_eV": 4.2, "largest_move_of_a_slab_atom_Å": 0.24, "the_last_copy's_wavenumbers_cm-1": "362 503 678 763 796 3056", "structure_Å": "C -2.06 7.18 0.97; H -1.99 7.46 2.03; C -0.20 9.63 0.46; H 0.30 9.69 1.43; C -1.16 4.04 0.45; H -1.05 3.54 1.43; C 3.79 6.80 0.46; H 4.29 6.87 1.43; C 2.84 9.69 0.46; H 2.94 9.19 1.43; C 8.52 9.43 0.97; H 8.28 9.27 2.03; C 4.52 3.78 0.97; H 4.29 3.63 2.03; C 7.79 3.98 0.46; H 8.29 4.05 1.43; C -0.20 1.16 0.46; H 0.30 1.22 1.43; C 6.83 6.86 0.46; H 6.94 6.37 1.43; C 2.84 1.22 0.46; H 2.94 0.72 1.43; C 8.52 0.96 0.97; H 8.28 0.80 2.03; C 5.93 1.54 0.97; H 6.00 1.81 2.03; C 5.93 10.01 0.97; H 6.00 10.28 2.03; C 1.94 4.36 0.97; H 2.00 4.63 2.03; C 0.53 6.60 0.97; H 0.29 6.45 2.03"}}], "denser_layers": "With 17 copies PET-MAD's relaxations left no such layer: two copies came within bonding distance (32 starts). DFT didn't try that count. So the last row is where the search ended, and a real layer may saturate before or after it.", "whether_the_methods_agree_on_further_copies": {"margin_eV": 0.05, "on_each_member's_sign": {"agree": 5, "disagree": 0}, "on_each_pair's_order": {"agree": 9, "disagree": 0, "too_close_to_tell": 1}}, "run_times": ["a search for a fragment's layers with the learned potential PET-MAD (112 atoms): 1,329 s on 16 vCPUs (AMD EPYC).", "anneals by molecular dynamics, and relaxations with a learned potential, and not DFT, 5 runs (74 to 104 atoms): 59 to 101 s each on one shared H100.", "relaxations with a learned potential, and not DFT, 5 runs (74 to 104 atoms): 1 to 2 s each on one shared H100.", "rev-vdW-DF2 relaxation of a slab in our DFT code, 17 runs (72 to 104 atoms): 31 to 153 s each on 16 vCPUs (AMD EPYC).", "rev-vdW-DF2 single point on a slab in our DFT code, with a search for lower electronic states, 7 runs (72 to 104 atoms): 19 to 436 s each on 16 vCPUs (AMD EPYC, Intel Xeon).", "r²SCAN+rVV10 single point on a slab in our DFT code, with a search for lower electronic states, 6 runs (72 to 104 atoms): 95 to 236 s each on 16 vCPUs (AMD EPYC).", "optB88-vdW single point on a slab in our DFT code, with a search for lower electronic states, 6 runs (72 to 104 atoms): 30 to 82 s each on 16 vCPUs (AMD EPYC).", "RPBE single point on a slab in our DFT code, with a search for lower electronic states, 6 runs (72 to 104 atoms): 39 to 62 s each on 16 vCPUs (AMD EPYC).", "rev-vdW-DF2 force constants of an adsorbate by finite differences in our DFT code, 5 runs (74 to 104 atoms): 190 to 277 s each on 16 vCPUs (AMD EPYC)."]}